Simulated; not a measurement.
{"formula": "Na3YBr6", "space_group": "P2_1/c", "property": "phonon spectrum", "method": {"name": "harmonic phonons by finite displacements in r²SCAN+rVV10", "program": "The DFT code for the forces and phonopy 4.13 for the interpolation, with our own scripts for the force constants and sums", "known_error": "In our tests of r²SCAN on insulators without moments, the highest optical frequency at Γ, without any longitudinal shift, was typically 1.3% from the measured one (91 crystals) and the entropy at 298 K 1.2% (62), with nine in ten within about 6 and 4%, but one soft polar mode was 30% too low."}, "notes": ["The force constants are from frozen waves at 8 distinct wavevectors, on a superlattice that is at least 14 Å across.", "The LO–TO splitting is from Born charges and ε∞ found by perturbation theory with r²SCAN.", "The optical frequencies at Γ are without the shift of the longitudinal modes.", "The sums over the modes are given whether or not the crystal survives to each temperature, and leave out anharmonicity and thermal expansion.", "An instability between the calculated wavevectors could be missed, as could a weak one to a uniform strain.", "The Debye temperature is that of a Debye spectrum with the same mean frequency, and can lie far from the usual one, which rests on the sound waves.", "The dispersion's lines are in the reciprocal axes of the conventional cell, and run from Γ up to the wave that doubles the primitive cell. A point with * is interpolated, which is least sure for the lowest branches, and can make a real mode imaginary. At ζ = 0 the longitudinal modes have their shift for that direction.", "Wavevectors q are in the reciprocal axes of the conventional cell.", "The remaining notes are on the crystal's structure and ground state.", "The gap of a halide in r²SCAN+rVV10 is typically 25 to 35% too narrow, by our tests."], "values": {"has_imaginary_modes": false, "highest_frequency_cm-1": 241, "optical_frequencies_at_gamma_cm-1": [23, 25, 39, 41, 48, 50, 53, 55, 55, 59, 63, 63, 64, 65, 66, 69, 74, 75, 76, 78, 81, 83, 84, 89, 90, 94, 95, 98, 100, 103, 113, 114, 115, 118, 119, 133, 133, 133, 138, 142, 151, 152, 152, 152, 158, 170, 170, 181, 182, 185, 186, 188, 194, 196, 203, 212, 215], "highest_longitudinal_frequency_at_gamma_cm-1": 241, "frequencies_at_zone_boundary_cm-1": {"q = (0, 0, 1/2)": [21, 21, 23, 23, 37, 37, 40, 40, 50, 50, 57, 57, 59, 59, 60, 60, 69, 69, 74, 74, 78, 78, 82, 82, 86, 86, 90, 90, 92, 92, 101, 101, 114, 114, 117, 117, 119, 119, 125, 125, 139, 139, 144, 144, 154, 154, 157, 157, 172, 172, 182, 182, 187, 187, 198, 198, 203, 203, 219, 219], "q = (1/2, 1/2, 1/2)": [24, 24, 32, 32, 39, 39, 47, 47, 52, 52, 53, 53, 58, 58, 58, 58, 67, 67, 69, 69, 71, 71, 74, 74, 78, 78, 88, 88, 96, 96, 103, 103, 108, 108, 118, 118, 120, 120, 134, 134, 135, 135, 145, 145, 151, 151, 162, 162, 177, 177, 182, 182, 188, 188, 196, 196, 202, 202, 217, 217], "q = (0, 1/2, 0)": [24, 24, 33, 33, 38, 38, 43, 43, 51, 51, 54, 54, 56, 56, 63, 63, 66, 66, 69, 69, 78, 78, 85, 85, 89, 89, 92, 92, 94, 94, 100, 100, 108, 108, 115, 115, 118, 118, 133, 133, 135, 135, 141, 141, 151, 151, 154, 154, 161, 161, 184, 184, 193, 193, 198, 198, 201, 201, 229, 229], "q = (1/2, 0, 1/2)": [26, 26, 35, 35, 37, 37, 45, 45, 46, 46, 52, 52, 53, 53, 59, 59, 67, 67, 75, 75, 78, 78, 83, 83, 87, 87, 91, 91, 94, 94, 100, 100, 107, 107, 119, 119, 122, 122, 134, 134, 138, 138, 140, 140, 152, 152, 154, 154, 155, 155, 186, 186, 192, 192, 196, 196, 204, 204, 226, 226], "q = (1/2, 0, 0)": [29, 29, 34, 34, 36, 38, 41, 43, 48, 48, 51, 53, 56, 56, 64, 65, 68, 69, 73, 75, 78, 78, 82, 82, 83, 88, 89, 92, 95, 96, 99, 102, 106, 112, 119, 119, 119, 124, 124, 129, 133, 137, 143, 144, 151, 151, 154, 155, 158, 166, 185, 186, 187, 189, 191, 202, 203, 203, 223, 227], "q = (0, 1/2, 1/2)": [30, 30, 31, 31, 37, 37, 43, 43, 51, 51, 52, 52, 58, 58, 66, 66, 70, 70, 71, 71, 79, 79, 84, 84, 85, 85, 94, 94, 100, 100, 102, 102, 106, 106, 114, 114, 119, 119, 125, 125, 136, 136, 141, 141, 150, 150, 154, 154, 164, 164, 185, 185, 187, 187, 196, 196, 206, 206, 229, 229], "q = (1/2, 1/2, 0)": [32, 32, 37, 37, 44, 44, 46, 46, 47, 47, 53, 53, 53, 53, 58, 58, 66, 66, 66, 66, 71, 71, 78, 78, 82, 82, 91, 91, 98, 98, 100, 100, 108, 108, 118, 118, 121, 121, 128, 128, 139, 139, 145, 145, 153, 153, 154, 154, 176, 176, 182, 182, 188, 188, 198, 198, 205, 205, 215, 215]}, "dispersion_cm-1": {"(ζ, 0, 0)": {"ζ = 0": [0, 0, 0, 25, 26, 39, 41, 48, 50, 53, 55, 55, 59, 63, 63, 64, 65, 69, 70, 74, 75, 76, 78, 81, 83, 84, 89, 92, 94, 95, 98, 103, 105, 113, 114, 115, 119, 126, 133, 133, 134, 138, 142, 152, 152, 152, 158, 164, 170, 170, 182, 182, 185, 187, 187, 194, 203, 210, 212, 237], "ζ = 1/4*": [22, 23, 27, 30, 37, 39, 41, 43, 46, 49, 51, 53, 56, 60, 61, 66, 66, 67, 70, 74, 77, 80, 81, 84, 84, 88, 88, 90, 95, 95, 97, 102, 107, 112, 117, 117, 119, 123, 130, 130, 137, 137, 141, 146, 152, 153, 155, 160, 162, 165, 184, 184, 187, 192, 194, 199, 202, 205, 215, 232], "ζ = 1/2": [29, 29, 34, 34, 36, 38, 41, 43, 48, 48, 51, 53, 56, 56, 64, 65, 68, 69, 73, 75, 78, 78, 82, 82, 83, 88, 89, 92, 95, 96, 99, 102, 106, 112, 119, 119, 119, 124, 124, 129, 133, 137, 143, 144, 151, 151, 154, 155, 158, 166, 185, 186, 187, 189, 191, 202, 203, 203, 223, 227]}, "(0, ζ, 0)": {"ζ = 0": [0, 0, 0, 23, 25, 39, 41, 49, 50, 53, 55, 58, 59, 63, 63, 64, 65, 66, 69, 74, 75, 76, 78, 81, 83, 84, 89, 90, 94, 95, 98, 100, 103, 113, 114, 117, 118, 119, 133, 133, 135, 138, 142, 151, 152, 152, 158, 162, 170, 170, 181, 184, 185, 186, 188, 196, 203, 212, 215, 241], "ζ = 1/4*": [16, 20, 28, 33, 34, 36, 43, 46, 46, 49, 53, 56, 57, 60, 60, 63, 65, 69, 69, 73, 77, 79, 83, 84, 84, 86, 88, 91, 93, 97, 100, 100, 104, 112, 114, 116, 117, 120, 133, 133, 135, 139, 140, 146, 151, 152, 156, 161, 161, 162, 183, 185, 188, 193, 195, 197, 200, 208, 220, 237], "ζ = 1/2": [24, 24, 33, 33, 38, 38, 43, 43, 51, 51, 54, 54, 56, 56, 63, 63, 66, 66, 69, 69, 78, 78, 85, 85, 89, 89, 92, 92, 94, 94, 100, 100, 108, 108, 115, 115, 118, 118, 133, 133, 135, 135, 141, 141, 151, 151, 154, 154, 161, 161, 184, 184, 193, 193, 198, 198, 201, 201, 229, 229]}, "(0, 0, ζ)": {"ζ = 0": [0, 0, 0, 25, 33, 39, 41, 48, 50, 53, 55, 56, 59, 63, 64, 64, 65, 67, 69, 75, 76, 76, 78, 83, 84, 84, 89, 90, 94, 95, 98, 103, 113, 114, 115, 118, 119, 119, 133, 133, 136, 138, 142, 152, 152, 152, 158, 160, 170, 170, 182, 183, 185, 187, 194, 196, 203, 209, 212, 227], "ζ = 1/4*": [11, 12, 23, 25, 30, 37, 40, 45, 49, 54, 56, 56, 60, 60, 63, 64, 65, 68, 70, 70, 78, 80, 81, 83, 86, 86, 87, 90, 93, 94, 99, 102, 114, 115, 115, 118, 119, 119, 128, 130, 138, 141, 141, 148, 153, 154, 157, 159, 171, 171, 182, 183, 186, 188, 196, 196, 203, 207, 213, 225], "ζ = 1/2": [21, 21, 23, 23, 37, 37, 40, 40, 50, 50, 57, 57, 59, 59, 60, 60, 69, 69, 74, 74, 78, 78, 82, 82, 86, 86, 90, 90, 92, 92, 101, 101, 114, 114, 117, 117, 119, 119, 125, 125, 139, 139, 144, 144, 154, 154, 157, 157, 172, 172, 182, 182, 187, 187, 198, 198, 203, 203, 219, 219]}}, "density_of_states": {"bin_width_cm-1": 20, "percent_of_modes": [1, 9, 15, 13, 14, 10, 8, 10, 3, 10, 4, 2]}, "mean_frequency_cm-1": 108, "mean_frequency_by_element_cm-1": {"Na": 128, "Y": 150, "Br": 92}, "debye_temperature_of_the_mean_frequency_K": 208, "widest_gap_cm-1": 0, "zero_point_energy_meV_per_atom": 20.2, "vibrational_free_energy_meV_per_atom": {"50 K": 18, "100 K": 11, "200 K": -19, "298 K": -61, "600 K": -232, "1000 K": -519}, "vibrational_entropy_J_per_K_mol_atoms": {"50 K": 8.9, "100 K": 20.5, "200 K": 35.7, "298 K": 45.3, "600 K": 62.4, "1000 K": 75.1}, "isochoric_heat_capacity_J_per_K_mol_atoms": {"50 K": 12.8, "100 K": 20.0, "200 K": 23.5, "298 K": 24.2, "600 K": 24.8, "1000 K": 24.9}, "isochoric_specific_heat_at_298_K_J_per_g_K": 0.38, "mean_on_site_force_constant_N_per_m": {"Na": 25, "Y": 144, "Br": 51}, "rms_displacement_along_one_axis_at_298_K_Å": {"Na": 0.204, "Y": 0.131, "Br": 0.169}, "rms_displacement_along_one_axis_at_0_K_Å": {"Na": 0.084, "Y": 0.045, "Br": 0.056}, "rms_displacement_by_axis_at_298_K_Å": {"Na": {"a": 0.198, "b": 0.166, "c": 0.233}, "Y": {"a": 0.136, "b": 0.125, "c": 0.136}, "Br": {"a": 0.169, "b": 0.16, "c": 0.175}}}, "structure": {"cell": {"a": 7.046, "b": 7.655, "c": 12.649, "beta": 122.91}, "sites": [["Na", "2a", 0, 0, 0], ["Na", "4e", 0.204, 0.0972, 0.7435], ["Y", "2d", 0.5, 0, 0.5], ["Br", "4e", 0.1058, 0.1786, 0.4288], ["Br", "4e", 0.2575, 0.688, 0.423], ["Br", "4e", 0.4077, 0.0574, 0.2574]], "relaxed_in": "r²SCAN+rVV10", "starting_structure": "a calculated one from the Materials Project"}, "ground_state": {"method": "r²SCAN+rVV10", "program": "dft", "energy_above_hull_meV_per_atom": 7, "magnetic_order": "none"}, "notes_on_the_results": {"notes": ["The zone's boundary is listed only where a wave doubles the cell. The softest mode there has 77% of its kinetic energy on Br and 13% on Y, and moves the atoms mostly along a. Br moves furthest.", "The spectrum has no gap wider than 6 cm⁻¹."]}, "run_times": {"this_property": ["r²SCAN+rVV10 single point, 146 runs: from 9 s (20 atoms, 32 k-points) to 47 s (40 atoms, 16 k-points) on 16 vCPUs, summing to 46 min.", "r²SCAN DFPT permittivity and Born charges with their ground state (20 atoms, 24 k-points, further k-points of its own for the field's response): 18 s on 16 vCPUs (AMD EPYC).", "phonopy, phonon spectrum and thermal properties from given force constants (20 atoms): 4 s on 4 vCPUs (AMD EPYC).", "phonopy, phonon density of states from given force constants (20 atoms): 2 s on 4 vCPUs (AMD EPYC).", "phonopy, phonon dispersion from given force constants (20 atoms): 2 s on 4 vCPUs (AMD EPYC).", "Together these used 12 vCPU-hours."]}}